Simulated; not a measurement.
{"property": "migration barrier, by several methods", "host": "GaN", "host_structure": "wurtzite", "defect": "interstitial Zr", "charge": 2, "unpaired_electrons": 0, "definition": "The highest point of the lowest path that was found on which the guest can travel without end in at least one direction, counted from the defect's lowest form (a form is a relaxed local minimum), at a fixed charge and spin. As for diffusion in equilibrium, the path needn't pass through that form, though a guest that starts there has to get out of it first. The guest may take a host atom's site while that atom stays beside it (within 3.3 Å for the lowest form, unless the path has a lower one, and about 4.7 Å on the way, or 0.3 Å more in the larger cell). It leaves out the energy to form the defect, and any trapping at others. That path is r²SCAN's, for travel within the (0 0 1) plane. A rough first look in r²SCAN tried the charges +4, +3 and +2. This one was taken as the lowest of those over part of the gap. It needn't be the stable one at a given Fermi level.", "in_every_method": "The structures are r²SCAN's, in fixed supercells on the host's r²SCAN lattice, and the other methods' values are at those. A method shares the doubts of those that it builds on. There is no zero-point, thermal or spin–orbit term, and the two functionals have no added dispersion term. The values are for supercells with no spin polarisation, and a state with opposite moments on two parts of the defect can be lower. A charged cell has a uniform background, and no correction, which would nearly cancel in a barrier.", "check_against_measurements": "Only the two functionals were set against measurements of anything like this defect. The search can miss a lower form or path, which no later method would mend, and a measured barrier can include trapping or be along a harder direction.", "methods": [{"method": "r²SCAN", "program": "dft", "how": "Plane-wave PAW DFT, on the host's r²SCAN lattice, with the supercell fixed and all atoms free. Forms were relaxed from many starts and joined by climbing-image elastic bands, in r²SCAN at 420 eV, in 96 sites with one mean-value k-point. The search then went on from its low forms and hops in 300 sites with one mean-value k-point. In all it took 411 relaxations and 346 bands in r²SCAN. r²SCAN's barrier is from single points on the deciding structures, at 520 eV with 2×2×2 k-points. Those runs were made earlier, and aren't among the times below.", "known_error": "It missed 10 loosely measured barriers of interstitials, most in nitrides, by 0.43 eV on average (at worst 1.15 too low).", "barrier_eV": 1.77}, {"method": "HSE06", "program": "dft", "how": "r²SCAN's value, plus the change from r²SCAN to HSE06 in self-consistent single points, in 96 sites at 520 eV with one mean-value k-point.", "known_error": "With its own structures it did about as well as r²SCAN on those.", "barrier_eV": 1.72}, {"method": "RPA+ on r²SCAN's orbitals", "program": "dft", "how": "r²SCAN's value, plus the change from r²SCAN to exact exchange with random-phase correlation and a local short-range correction, evaluated once on r²SCAN's orbitals. That is for the whole cell of 96 sites at 500 eV, without the cores' correlation, at the one k-point (½, ½, 0).", "known_error": "It wasn't checked on this sort of defect, and was no nearer than r²SCAN to other guests' measured barriers. Another k-point moved its change by up to 0.24 eV in a test with a small gap, and by 0.03 or less in four others.", "barrier_eV": 1.58, "each_run_with_its_scf": ["31.1 minutes on 32 vCPUs, with 27 GiB", "34.4 minutes on 32 vCPUs, with 27 GiB"]}, {"method": "RPA+ on HSE06's orbitals", "program": "dft", "how": "HSE06's value, plus the change from HSE06 to exact exchange with random-phase correlation and a local short-range correction, evaluated once on HSE06's orbitals. That is for the whole cell of 96 sites at 500 eV, without the cores' correlation, at the one k-point (½, ½, 0).", "known_error": "It wasn't checked on this sort of defect, and was no nearer than r²SCAN to other guests' measured barriers. Other k-points moved its change by up to 0.05 eV in five hops in Si and Ge.", "barrier_eV": 1.63, "each_run_with_its_scf": ["39.1 minutes on 32 vCPUs, with 35 GiB", "37.7 minutes on 32 vCPUs, with 34 GiB"]}, {"method": "CCSD(T) embedded in RPA+", "program": "dft", "how": "The value in RPA+ on HSE06's orbitals, plus the change when coupled cluster with singles, doubles and perturbative triples replaces it for 76 electrons on and around 1 Zr, 1 Ga and 7 N, in the same cell and at the same k-point. It keeps about 8 to 11 virtual natural orbitals for each occupied one, with an MP2 correction for more. The rest of the crystal stays in RPA+.", "known_error": "It wasn't checked on this sort of defect, and was no nearer than r²SCAN to other guests' measured barriers. A larger region or more virtual orbitals moved it by up to 0.03 eV in five simple closed-shell hops.", "doubts": ["Some of these results are doubtful; see the notes after them."], "barrier_eV": 1.65, "each_run_with_its_scf_and_rpa": ["114.8 minutes on 32 vCPUs, with 43 GiB", "112.9 minutes on 32 vCPUs, with 42 GiB"], "notes_on_the_results": {"doubts": ["The region's orbitals weren't clearly set apart from the rest in both structures, so the two regions may not be alike."]}}], "warnings_in_those_runs": {"correlation_precision": "With these settings, the correlated method runs partly below double precision."}, "structures": {"about": "r²SCAN's places in the smaller cell, in Å, of the atoms near the change, at the minimum and then at the saddle, where like atoms are paired by nearness. The saddle needn't lie beside the minimum, so the arrows needn't show a single hop, and an atom's periodic image may be nearer to the guest than the place that is shown. A star marks CCSD(T)'s region.", "unit_cell_ang": [[3.183, 0.0, 0.0], [-1.591, 2.757, 0.0], [0.0, 0.0, 5.183]], "supercell_ang": [[0.0, 0.0, -10.367], [9.549, -5.513, 0.0], [-9.549, -5.513, 0.0]], "atoms": ["Zr* 0.00 0.00 0.00 → -1.51 -0.78 -1.16", "Ga* 1.49 -0.86 1.79 → 0.08 0.11 0.79", "N* -0.08 0.05 2.60 → -0.03 0.05 2.67", "N* 1.72 1.12 -0.28 → 1.54 0.96 -0.12", "N* 1.53 -2.69 2.53 → 1.55 -2.73 2.49", "N* 3.09 0.02 2.53 → 3.13 0.04 2.44", "N* -0.11 -2.05 -0.29 → -0.10 -1.77 0.15", "N* -1.80 1.04 -0.14 → -1.64 0.91 0.15", "N* -3.24 -1.79 -0.12 → -3.24 -1.80 -0.16", "Ga 1.55 -2.81 0.35 → 1.53 -2.71 0.54", "Ga 3.21 0.07 0.35 → 3.14 0.03 0.50", "Ga -0.09 -1.93 -2.22 → 0.19 -1.84 -2.55", "Ga -1.76 1.02 -2.11 → -1.56 1.18 -2.61", "N -3.27 0.02 -2.73 → -3.25 -0.04 -2.72", "N -1.72 -2.76 -2.74 → -1.71 -2.68 -2.72", "Ga -0.23 -1.86 3.29 → -0.05 -1.84 3.12", "Ga 1.49 1.13 3.28 → 1.61 1.00 3.13", "N -0.06 0.04 -2.55 → 0.05 0.10 -2.93", "Ga 3.27 -1.89 3.24 → 3.14 -1.79 3.08", "Ga -3.26 -1.80 -2.07 → -3.49 -1.95 -2.25", "Ga -3.29 0.04 0.53 → -3.35 0.08 0.66", "Ga -1.70 -2.79 0.50 → -1.67 -2.83 0.66", "N 3.17 -1.83 -0.19 → 3.12 -1.80 -0.14", "Ga 1.63 1.05 -2.21 → 1.56 0.97 -2.09", "Ga -1.69 0.97 3.14 → -1.69 0.99 3.13", "Ga 1.57 2.87 0.50 → 1.54 2.81 0.50", "Ga -1.68 2.83 0.53 → -1.65 2.79 0.54"]}, "run_times": ["r²SCAN single point, in the DFT code, 2 runs (97 atoms): 13 s each on 16 vCPUs (AMD EPYC).", "HSE06 single point, in the DFT code, 2 runs (97 atoms): 63 to 73 s each on 16 vCPUs (AMD EPYC).", "RPA+ single point on r²SCAN's orbitals, in the DFT code, 2 runs (97 atoms): 1,870 to 2,067 s each on 32 vCPUs (AMD EPYC).", "RPA+ single point on HSE06's orbitals, in the DFT code, 2 runs (97 atoms): 2,265 to 2,351 s each on 32 vCPUs (AMD EPYC).", "CCSD(T) within RPA+ single point on HSE06's orbitals, in the DFT code, 3 runs (97 atoms): 6,776 to 7,853 s each on 32 vCPUs (AMD EPYC)."]}